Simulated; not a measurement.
{"formula": "La8RuRh2Ir", "space_group": "P2/m", "property": "Bader charges", "method": {"name": "r²SCAN, with Bader's analysis of the density", "program": "our DFT code", "known_error": "In our tests on over 100 crystals, our DFT code's and VASP's mean charges of an element differed by 0.01 e in the median, and by about 0.3 e at most, in perchlorates, where our DFT code's match a calculation with all the electrons."}, "notes": ["Sites are numbered by element in the order of the structure's list, and are given only where an element's atoms differ by 0.05 e or more.", "A Bader charge is not an oxidation state: in a salt it's usually smaller, and in an alloy it also counts how the atoms share the space.", "Our own script averages the atoms' charges, and gives any maximum of the density on a bond between two like atoms of a non-metal or metalloid to those atoms.", "Electrons between the atoms, as in an electride, count as an atom's unless the density has a maximum there.", "The values leave out spin–orbit coupling."], "structure": {"cell": {"a": 6.762, "b": 8.583, "c": 6.801, "beta": 90.48}, "sites": [["La", "2m", 0.276, 0, 0.3257], ["La", "2n", 0.2799, 0.5, 0.3282], ["La", "4o", 0.2155, 0.2468, 0.8277], ["Ru", "1a", 0, 0, 0], ["Rh", "2l", 0.5, 0.2499, 0.5], ["Ir", "1b", 0, 0.5, 0]], "relaxed_in": "r²SCAN", "starting_structure": "a calculated one from the Alexandria database"}, "values": {"mean_charges_e": {"La": 1.05, "Ru": -2.07, "Rh": -2.03, "Ir": -2.25}, "charges_of_unlike_sites_e": {"La1": 1.02, "La2": 1.09, "La3": 1.05}, "mean_basin_volumes_Å3": {"La": 31.0, "Ru": 35.8, "Rh": 36.2, "Ir": 38.5}}, "ground_state": {"method": "r²SCAN", "program": "our DFT code", "energy_above_hull_meV_per_atom": 18, "magnetic_order": "none"}, "run_times": {"this_property": ["Our DFT code, r²SCAN single point with Bader charges (12 atoms, 216 k-points): 26 s on 16 vCPUs (AMD EPYC)."]}}